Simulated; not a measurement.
{"formula": "YbOsO3", "space_group": "Cmcm", "property": "relaxed structure and formation energy", "method": {"name": "r²SCAN", "program": "our DFT code", "known_error": "On oxides and halides in our tests, it missed measured formation enthalpies by 0.07 eV per atom and volumes by 1% on average. Its competing phases and elements may have used any of our builds. Put on one zero, their energies agreed within 0.13 meV per atom in nine of ten, but about one magnetic run in fifty ended in another state."}, "notes": ["A learned potential took the relaxation's first steps, and DFT finished it. No distortion of lower symmetry was looked for, except any that an order of spins or orbitals brings, so the crystal may be unstable against one.", "The values with spin–orbit coupling rest on a further run, with no atom moved and the spins started along c. All the others leave it out. In our tests on six compounds, our DFT code and VASP differed by 0.01 eV per atom on average in the coupling's effect on the formation energy.", "The hull is built from a list of measured and predicted phases of these elements, in the same method. Most of those were relaxed by a learned potential and then loosely by DFT, which in a few left the potential's cell as it was.", "In our tests the cohesive energies of 22 transition metals missed by 0.4 eV per atom on average, and a compound carries its elements' errors in proportion.", "The states at the Fermi level are averaged over about 0.1 eV.", "A label such as O1 counts that element's sites, in the structure's order.", "The formation energy is relative to fcc Yb, hcp Os and O₂ molecules.", "r²SCAN binds trivalent Yb too weakly, by about 0.6 eV for each Yb atom beyond its usual error, and divalent YbCl₂ by 0.4, in our tests against measurement. It also puts Yb's filled 4f levels too high, which narrows the gap of a compound of divalent Yb or closes it.", "The magnetic orders were compared without spin–orbit coupling, which is strong on Os, and can change which is lowest.", "r²SCAN can give a metal moments that are too large, or that the real one lacks, and can choose the wrong order."], "caution": "Some of these results are doubtful; see the notes after them.", "structure": {"cell": {"a": 3.242, "b": 9.586, "c": 7.248}, "sites": [["Yb", "4c", 0, 0.2428, 0.25], ["Os", "4a", 0, 0, 0], ["O", "4c", 0, 0.9139, 0.25], ["O", "8f", 0, 0.3705, 0.5514]], "relaxed_in": "r²SCAN", "before_relaxation": {"source": "a calculated one from the Alexandria database", "space_group": "Cmcm", "cell": {"a": 3.226, "b": 9.526, "c": 7.28}, "sites": [["Yb", "4c", 0, 0.2463, 0.25], ["Os", "4a", 0, 0, 0], ["O", "4c", 0, 0.924, 0.25], ["O", "8f", 0, 0.3734, 0.5535]]}}, "values": {"formation_energy_eV_per_atom": -2.074, "energy_above_hull_meV_per_atom": 171, "cohesive_energy_eV_per_atom": 5.81, "band_gap_eV": 0.0, "states_at_fermi_level_per_eV_per_atom": 1.01, "unenhanced_sommerfeld_coefficient_mJ_per_K2_per_mol_of_atoms": 2.37, "density_g_per_cm3": 12.13, "volume_Å3_per_atom": 11.26, "magnetic_order": "ferrimagnetic", "kind_of_order_is_decided_in_this_method": false, "net_moment_μB_per_formula_unit": 0.61, "formation_energy_with_spin_orbit_eV_per_atom": -2.093, "band_gap_with_spin_orbit_eV": 0.0, "states_at_fermi_level_with_spin_orbit_per_eV_per_atom": 1.05, "dimensions_of_bonding": 3, "is_polar": false, "nearest_neighbours_Å": {"Os–O": 1.99, "Yb–O": 2.31}, "neighbours": {"Yb": "8 O (2 at 2.31, 4 at 2.43 and 2 at 2.50 Å) and 2 Os at 2.95 Å [1 more O at 3.15 Å]", "Os": "6 O (2 at 1.99 and 4 at 2.08 Å) and 2 Yb at 2.95 Å [OsO₆ octahedron, angles 77 to 103°]", "O1": "2 Os at 1.99 Å (131° apart) and 2 Yb at 2.31 Å", "O2": "2 Os at 2.08 Å (103° apart) and 3 Yb (2 at 2.43 and 1 at 2.50 Å)"}, "shortest_distances_of_other_pairs_Å": {"Yb–Yb": 3.24, "Os–Os": 3.24}, "lowest_mixture_of_other_formulas": [{"formula": "Yb2Os2O7", "space_group": "Fd-3m", "share_of_atoms": 0.629, "formation_energy_eV_per_atom": -2.193, "structure_is_by_analogy": true}, {"formula": "Yb3OsO7", "space_group": "Cmcm", "share_of_atoms": 0.314, "formation_energy_eV_per_atom": -2.756, "structure_is_by_analogy": true}, {"formula": "Os", "share_of_atoms": 0.057}], "energy_above_that_mixture_meV_per_atom": 171}, "notes_on_the_results": {"notes": ["Through its 8 O, Yb shares faces with 2 Yb, edges with 4 Yb and 6 Os, and corners with 4 Os. Through its 6 O, Os shares edges with 6 Yb and 2 Os, and corners with 4 Yb and 2 Os (Os–O–Os 131°).", "Another structure of this formula, one built by analogy in space group Pnma, lies 1 meV per atom below the crystal, which counts as a tie, and has nearly the same volume.", "The magnetic order is undecided, since the lowest states are too close to rank with confidence.", "With an open 4f shell on Yb, the crystal may really have a gap: in our tests r²SCAN left none in NaYbS₂, to which HSE06 gave 2.2 eV."]}, "run_times": {"relaxation_and_ground_state": ["The learned potential PET-MAD, first guess at the structure, which DFT may not use (10 atoms): 12 s on 4 vCPUs (Intel Xeon).", "Our DFT code, r²SCAN single point, 12 runs: from 8 s (10 atoms, 162 k-points, spin-polarised, light settings) to 28 s (20 atoms, 80 k-points, spin-polarised, light settings) on 4 vCPUs (AMD EPYC), summing to 3.1 min.", "Our DFT code, r²SCAN single point, 7 runs (spin-polarised): from 10 s (20 atoms, 96 k-points, light settings) to 36 s (10 atoms, 800 k-points) on 16 vCPUs (AMD EPYC), summing to 2.3 min.", "Our DFT code, r²SCAN relaxation, 4 runs (spin-polarised): from 16 s (10 atoms, 324 k-points, 7 steps) to 97 s (10 atoms, 324 k-points, 6 steps) on 16 vCPUs, summing to 2.7 min.", "Our DFT code, r²SCAN single point with band energies (10 atoms, 800 k-points, bands at 501 k-points, spin-polarised): 28 s on 16 vCPUs (AMD EPYC).", "Our DFT code, r²SCAN single point with density of states (10 atoms, 162 k-points, 1,296-point k-mesh for the density of states, spin-polarised): 14 s on 16 vCPUs (AMD EPYC).", "Our DFT code, r²SCAN+SOC single point with density of states (10 atoms, 162 k-points, 1,296-point k-mesh for the density of states): 40 s on 16 vCPUs (AMD EPYC).", "Together these used 1.9 vCPU-hours."]}}